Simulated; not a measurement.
{"formula": "NaP", "space_group": "P2_12_12_1", "property": "dielectric response", "method": {"name": "r²SCAN perturbation theory, at 0 K", "program": "dft", "known_error": "In our tests against measurements, in r²SCAN, electronic permittivities of main-group and closed-shell compounds were typically 4% too high (65 crystals), and static ones under 20 were 4% off (85, mostly measured at room temperature)."}, "notes": ["In our tests on crystals that have gaps under 1.5 eV and no Pb or Bi, the electronic permittivity was up to 40% off.", "The indices and the reflectance, at normal incidence, hold well below the gap and above the vibrations, and the polarisability is by Clausius and Mossotti's relation. A single permittivity is a mean over directions, and the single index and the reflectance follow from the mean electronic permittivity. The principal indices are listed lowest first, and the birefringence is their spread.", "Tensors have x along a and y in the plane of a and b, and a Born tensor is that of the atom at its site's listed position, with a row for each direction of the field. An element's sites are numbered in the structure's order.", "The listed frequencies are harmonic, at Γ and transverse, with each degenerate set given once. Stability away from Γ wasn't calculated.", "The static permittivity is for a cell that keeps its shape, so it leaves out any part from a piezoelectric strain.", "The remaining notes are on the crystal's structure and ground state.", "The gap in r²SCAN is typically 20 to 30% too narrow, by our tests."], "caution": "Some of these results are doubtful; see the notes after them.", "values": {"static_permittivity": 12.8, "electronic_permittivity": 7.0, "ionic_permittivity": 5.81, "refractive_index": 2.65, "principal_refractive_indices": [2.439, 2.453, 3.005], "birefringence": 0.566, "reflectance_below_the_gap": 0.204, "electronic_polarisability_Å3_per_formula_unit": 6.77, "static_permittivity_tensor": [[13.7, 0, 0], [0, 14.3, 0], [0, 0, 10.4]], "electronic_permittivity_tensor": [[9.03, 0, 0], [0, 6.02, 0], [0, 0, 5.95]], "born_charges_e": [{"site": "Na1", "mean": 1.13, "tensor": [[1.11, 0, 0.04], [-0.04, 1.31, -0.13], [-0.05, -0.13, 0.96]]}, {"site": "Na2", "mean": 1.13, "tensor": [[1.19, 0.04, 0.02], [-0.02, 0.92, -0.18], [-0.1, -0.12, 1.28]]}, {"site": "P1", "mean": -1.16, "tensor": [[-1.12, 0.08, 0.14], [0.14, -1.34, 0.13], [0.55, 0.11, -1.0]]}, {"site": "P2", "mean": -1.11, "tensor": [[-1.19, 0.16, 0.05], [0.45, -0.89, 0.01], [0.23, 0.09, -1.25]]}], "infrared_active_frequencies_cm-1": [51, 66, 99, 104, 117, 126, 137, 141, 141, 154, 155, 167, 168, 171, 173, 175, 181, 183, 189, 197, 205, 229, 248, 248, 259, 260, 265, 351, 372, 378, 387, 396, 396], "permittivity_that_each_adds": [0.32, 1.91, 0.07, 0.63, 0.04, 0.0, 0.36, 0.03, 0.0, 0.13, 0.03, 0.04, 0.14, 0.02, 0.0, 0.07, 0.74, 0.04, 0.16, 0.59, 0.24, 0.02, 0.02, 0.0, 0.17, 0.01, 0.0, 0.0, 0.01, 0.0, 0.0, 0.01, 0.01], "other_optical_frequencies_cm-1": [59, 82, 99, 123, 137, 162, 177, 205, 213, 276, 356, 386], "highest_polar_longitudinal_frequency_cm-1": 397}, "structure": {"cell": {"a": 5.605, "b": 6.02, "c": 10.084}, "sites": [["Na", "4a", 0.1149, 0.1125, 0.4185], ["Na", "4a", 0.1557, 0.3349, 0.7843], ["P", "4a", 0.1121, 0.5566, 0.5338], ["P", "4a", 0.1543, 0.1798, 0.1166]], "relaxed_in": "r²SCAN", "starting_structure": "a measured one from the Crystallography Open Database"}, "ground_state": {"method": "r²SCAN", "program": "dft", "energy_above_hull_meV_per_atom": 0, "magnetic_order": "none"}, "notes_on_the_results": {"notes": ["The k-mesh may be coarse for the vibrations. It wasn't refined further, since a small error in their forces would change the static permittivity by under 4%.", "The least direct gap is only 1.23 eV in r²SCAN, whose gaps are usually too narrow, so the electronic permittivity and the figures that grow with it may be too large. In our tests r²SCAN's ε∞ was 7% above measurement in GaAs, but 29% in Cu₂O, whose band edge has d states.", "Of the 5.81 that the ions add to the mean permittivity, 1.91 comes from the vibration at 66 cm⁻¹ (kinetic energy 80% Na and 20% P), 0.74 from that at 181 cm⁻¹ (73% Na and 27% P) and 0.63 from that at 104 cm⁻¹ (69% Na and 31% P). The lowest vibration that adds 0.1 or more is at 51 cm⁻¹ (59% P and 41% Na), and adds 0.32. The polar vibrations' mean frequency, weighted by what each adds and taken over inverse squares, is 90 cm⁻¹.", "The lowest optical vibration's kinetic energy is 59% P and 41% Na, and the highest one's 99% P."]}, "run_times": {"this_property": ["r²SCAN DFPT Γ-point phonons, permittivity and Born charges with their ground state (16 atoms, 64 k-points, further k-points of its own for the field's response): 80 s on 16 vCPUs (AMD EPYC)."]}}